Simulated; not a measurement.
{"formula": "Ba2Ta6O15(TeO3)2", "space_group": "C2/m", "property": "Bader charges", "method": {"name": "r²SCAN, with Bader's analysis of the density", "program": "our DFT code", "known_error": "In our tests on over 100 crystals, our DFT code's and VASP's mean charges of an element differed by 0.01 e in the median, and by about 0.3 e at most, in perchlorates, where our DFT code's match a calculation with all the electrons."}, "notes": ["Sites are numbered by element in the order of the structure's list, and are given only where an element's atoms differ by 0.05 e or more.", "A Bader charge is not an oxidation state: in a salt it's usually smaller, and in an alloy it also counts how the atoms share the space.", "Our own script averages the atoms' charges, and gives any maximum of the density on a bond between two like atoms of a non-metal or metalloid to those atoms.", "The values leave out spin–orbit coupling.", "The remaining notes are on the crystal's structure and ground state.", "In a wide-gap oxide of Ti, V, Nb, Ta, Mo or W, the gap in r²SCAN is typically 0 to 15% below the measured edge of absorption, by our tests."], "values": {"mean_charges_e": {"Ba": 1.69, "Ta": 3.06, "Te": 2.36, "O": -1.26}, "charges_of_unlike_sites_e": {"Ta1": 3.11, "Ta2": 3.04, "Ta3": 3.03, "O1": -1.2, "O2": -1.31, "O3": -1.28, "O4": -1.28, "O5": -1.22, "O6": -1.26, "O7": -1.23, "O8": -1.28}, "mean_basin_volumes_Å3": {"Ba": 24.3, "Ta": 9.2, "Te": 17.1, "O": 14.8}}, "structure": {"cell": {"a": 16.751, "b": 5.694, "c": 9.613, "beta": 96.77}, "sites": [["Ba", "4i", 0.1372, 0, 0.5283], ["Ta", "4i", 0.0996, 0, 0.9192], ["Ta", "4i", 0.3236, 0, 0.8264], ["Ta", "4i", 0.4793, 0, 0.3355], ["Te", "4i", 0.2748, 0, 0.2481], ["O", "2a", 0, 0, 0], ["O", "4h", 0, 0.2791, 0.5], ["O", "4i", 0.2093, 0, 0.8479], ["O", "4i", 0.358, 0, 0.3975], ["O", "4i", 0.4181, 0, 0.721], ["O", "8j", 0.066, 0.2412, 0.7792], ["O", "8j", 0.1454, 0.2487, 0.0536], ["O", "8j", 0.218, 0.2404, 0.3307]], "relaxed_in": "r²SCAN", "starting_structure": "a measured one from the Crystallography Open Database"}, "ground_state": {"method": "r²SCAN", "program": "our DFT code", "energy_above_hull_meV_per_atom": 0, "magnetic_order": "none"}, "run_times": {"this_property": ["Our DFT code, r²SCAN single point with Bader charges (31 atoms, 96 k-points): 18 s on 16 vCPUs (AMD EPYC)."]}}